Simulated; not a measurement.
{"formula": "Fe", "space_group": "P6_3/mmc", "property": "relaxed structure and formation energy", "method": {"name": "r²SCAN", "program": "dft", "known_error": "On elements in our tests, it missed measured volumes by 1.5% on average. Its competing phases and elements may have used any of our builds. Put on one zero, their energies agreed within 0.13 meV per atom in nine of ten, but about one magnetic run in fifty ended in another state."}, "notes": ["A learned potential took the relaxation's first steps, and DFT finished it. No distortion of lower symmetry was looked for, except any that an order of spins or orbitals brings, so the crystal may be unstable against one.", "The hull is built from a list of measured and predicted phases of these elements, in the same method. Most of those were relaxed by a learned potential and then loosely by DFT, which in a few left the potential's cell as it was.", "In our tests the cohesive energies of 22 transition metals missed by 0.4 eV per atom on average, and a compound carries its elements' errors in proportion.", "The states at the Fermi level are averaged over about 0.1 eV.", "A label such as Fe1 counts that element's sites, in the structure's order.", "A crystal with this formula and space group has been made, but this one began from another, predicted structure, and needn't have the same arrangement of atoms.", "r²SCAN can give a metal moments that are too large, or that the real one lacks, and can choose the wrong order."], "structure": {"cell": {"a": 2.564, "c": 8.562}, "sites": [["Fe", "2a", 0, 0, 0], ["Fe", "2c", "1/3", "2/3", 0.25]], "relaxed_in": "r²SCAN", "before_relaxation": {"source": "a calculated one from the Alexandria database", "space_group": "P6_3/mmc", "cell": {"a": 2.453, "c": 7.97}, "sites": [["Fe", "2a", 0, 0, 0], ["Fe", "2c", "1/3", "2/3", 0.25]]}}, "values": {"formation_energy_eV_per_atom": 0.131, "energy_above_hull_meV_per_atom": 131, "cohesive_energy_eV_per_atom": 4.53, "band_gap_eV": 0.0, "states_at_fermi_level_per_eV_per_atom": 0.76, "unenhanced_sommerfeld_coefficient_mJ_per_K2_per_mol_of_atoms": 1.78, "density_g_per_cm3": 7.61, "volume_Å3_per_atom": 12.19, "magnetic_order": "ferromagnetic", "kind_of_order_is_decided_in_this_method": true, "net_moment_μB_per_formula_unit": 2.83, "dimensions_of_bonding": 3, "is_polar": false, "nearest_neighbours_Å": {"Fe–Fe": 2.56}, "neighbours": {"Fe1": "12 Fe (6 at 2.56 and 6 at 2.60 Å) [cuboctahedron]", "Fe2": "12 Fe (6 at 2.56 and 6 at 2.60 Å) [anticuboctahedron]"}}, "measured": ["Measured on Fe (Im-3m): Sommerfeld coefficient 5.02 mJ/(K²·mol of atoms) (low-temperature linear term, rough value).", "Measured on Fe (phase not stated): Sommerfeld coefficient 5 mJ/(K²·mol of atoms) (1 to 20 K).", "Measured on Fe (α, Im-3m): Sommerfeld coefficient 5.02 mJ/(K²·mol of atoms) (low-temperature heat capacity).", "Measured on Fe (Im-3m): band gap 0 eV (a metal, no gap).", "Measured on Fe (Im-3m): cohesive energy 415.5 kJ/mol (heat of sublimation).", "Measured on Fe (bcc, Im-3m): cohesive energy 4.28 eV per atom (extrapolated to 0 K).", "Measured on Fe (bcc, Im-3m): cohesive energy 99.5 kcal/mol (heat of sublimation).", "Measured on Fe (α, Im-3m): density 7.87 g/cm³.", "Measured on Fe (cubic): density 7874 kg/m³ (298 K).", "Measured on Fe (bcc, Im-3m): saturation moment per atom 2.2 μB (0 K).", "Measured on Fe (Im-3m): saturation moment per atom 2.219 μB (0 K).", "Measured on Fe (Im-3m): volume 11.64 Å³/atom (10 K, diffraction).", "Measured on Fe (Im-3m): volume 11.70 Å³/atom (8 K, diffraction).", "Measured on Fe (Im-3m): volume 11.76 Å³/atom (298 K, diffraction)."], "notes_on_the_results": {"notes": ["The formation energy is relative to ferromagnetic bcc Fe.", "Another structure of this formula, a measured one (COD 9006587) in space group Im-3m, lies 131 meV per atom below the crystal. That structure has a formation energy of 0.000 eV per atom and 11.8 Å³ per atom, and is listed with 1 atom in its primitive cell. On its own mesh of k-points, that structure's gap is zero in r²SCAN."]}, "run_times": {"relaxation_and_ground_state": ["The learned potential PET-OMat, first guess at the structure, which DFT may not use (4 atoms): 8 s on 4 vCPUs (AMD EPYC).", "r²SCAN single point, 12 runs: from 3 s (4 atoms, 784 k-points, light settings) to 17 s (8 atoms, 392 k-points, spin-polarised, light settings) on 4 vCPUs (AMD EPYC), summing to 89 s.", "r²SCAN relaxation, 3 runs (4 atoms, 1,125 k-points, spin-polarised): from 8 s (2 steps) to 16 s (5 steps) on 4 vCPUs (AMD EPYC), summing to 36 s.", "r²SCAN relaxation, 4 runs (4 atoms, spin-polarised): from 11 s (1,125 k-points, 7 steps) to 19 s (5,408 k-points, 4 steps) on 16 vCPUs (AMD EPYC), summing to 58 s.", "r²SCAN single point with band energies (4 atoms, 5,408 k-points, bands at 345 k-points, spin-polarised): 9 s on 16 vCPUs (AMD EPYC).", "Together these used 27 vCPU-minutes."]}}